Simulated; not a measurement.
{"what": "The passage of one Ni atom through monolayer 1H-MoS₂ with one S vacancy in the upper face.", "series": ["Metals through monolayer 1H-MoS₂ with one S vacancy in the upper face (the metal changes)", "Ni through monolayer 1H-MoS₂ with one S vacancy in the upper face, under biaxial tension (the strain changes)", "Ni through openings in monolayer 1H-MoS₂ (the opening changes)", "Ni through sheets with one chalcogen vacancy in the upper face (the sheet changes)"], "method": "Plane-wave PAW DFT in our DFT code, with a smooth cutoff about 480 eV, Gaussian smearing of 0.01 eV, a dipole correction and a search for lower electronic states at each minimum and top. Structures, and every value that names no other method, are from r²SCAN+rVV10 on Γ alone, at its own lattice constant. The values of HSE06+rVV10, rev-vdW-DF2, RPBE are single points at those structures, and not their own minima or saddles. HSE06's rVV10 has our DFT code's own fitted damping. RPBE has no dispersion. Each value under energies includes the change that r²SCAN+rVV10 gave on a Γ-centred 3×3 k-mesh. The periodic cell is neutral, with one guest, and the sheet free-standing, with no substrate, metal film or field. Energies are static, with no zero-point or thermal terms, and with collinear spin and no spin–orbit coupling.", "search": "The learned potential PET-MAD-S 1.6 proposed the structures: it dropped the atom on up to ten spots of each face (or of one, where they're alike) and put it at 16 random places in the sheet, all within 2.4 Å of the defect's middle, and relaxed 14 ways through, of which 3 had their minima relaxed in DFT. The minima and tops given here were then relaxed in r²SCAN+rVV10, with every atom free and the cell fixed, the tops by a climbing elastic band. The atom was also dropped into the widest channel in r²SCAN+rVV10 itself. The path is the lowest over all those hops, which may be joined through copies by symmetry. Hops that looked far lower than the highest weren't climbed. No path was tried on which the atom stays behind in place of one of the sheet's, so a lower route may exist.", "lab_check": "The barriers are unchecked, as we found no measured one for a metal's passage through a known opening. Against related measurements, mostly on supported sheets or bulk crystals, r²SCAN+rVV10 missed two of our marks. Taking a top under the free atom's energy plus 0.3 eV as passable, it gave 4 of 5 reported outcomes (3 of them inferred with DFT's help), but not the only one that was blocked, Au at bilayer silica. For K on graphene it gave a binding 46% (0.46 eV) stronger, and a height just over 7% lower, than those on graphite, against marks of 25% and 7%. It met our marks on 6 bond lengths in graphene's holes (1.2% off on average; 4 are EXAFS fits of N-doped carbon powders) and on adatoms' sites and magnetism (5 of 6 right, but not Co's site).", "known_errors": "The search can miss a lower path or minimum. A second one, with other random starts and twice the effort, moved 5 of 58 random cases' barriers by over 0.1 eV: one down by 0.4 eV (53%), and four up by 8 to 14%. Another learned potential led DFT to a barrier over 0.1 eV lower in 2 of 27 (by 4 to 5%), and to such a deeper minimum in 1 of 28 (by 7% of its binding). Cells about twice as large moved 10 barriers by 0.05 eV on average (1.5% of their mean, but 45% of the smallest), and their binding energies by up to 7%, though the cases that depend most on the k-mesh weren't among them. In 4 cases VASP, on the same structures, differed by up to 0.02 eV in the barrier (at most 8%) and up to 0.13 eV in the binding energy (29% of that one).", "definitions": "A minimum counts if the guest has pulled none of the sheet's atoms from its place and lies within 3.2 Å of the defect's axis, or else only where no other was found. A landing is the lowest such one that an atom dropped from that side relaxed into, which can lie within the sheet, or at which the proposed paths stopped at over 2.1 Å from the middle on that side, if the way from there has the same top. A barrier is the path's top over that landing, so it leaves out the energy to get away again afterwards. The binding energy is the free atom's and the empty sheet's, less that of the deepest minimum that counts, which needn't lie on the path. A height is over the sheet's middle plane, as that lies about the atom. The solid metal is fcc Ni.", "empty_sheet": {"cell": "Mo27S53", "unstrained_lattice_constant_A": 3.172, "faces_are_alike": false, "widest_straight_channel_radius_to_the_nuclei_A": 1.76, "cell_moment_muB": {"r²SCAN+rVV10": 0.0, "HSE06+rVV10": 0.0, "rev-vdW-DF2": 0.0, "RPBE": 0.0}, "highest_filled_and_lowest_empty_level_from_the_upper_vacuum_eV": {"r²SCAN+rVV10": [-6.08, -4.83], "HSE06+rVV10": [-6.37, -4.65]}, "about": "This is the lowest form that was found from starts near the plain cut. One whose atoms have hopped to other sites could be lower.", "largest_move_as_the_opening_relaxed_A": 0.1}, "free_atom_moment_muB": {"r²SCAN+rVV10": 2.0, "HSE06+rVV10": 2.0, "rev-vdW-DF2": 2.0, "RPBE": 2.0}, "energies": {"barrier_from_above_eV": {"r²SCAN+rVV10": 3.99, "HSE06+rVV10": 4.21, "rev-vdW-DF2": 4.05, "RPBE": 4.3}, "barrier_from_below_eV": {"r²SCAN+rVV10": 3.07, "HSE06+rVV10": 2.95, "rev-vdW-DF2": 3.06, "RPBE": 3.38}, "binding_energy_eV": {"r²SCAN+rVV10": 4.19, "HSE06+rVV10": 3.56, "rev-vdW-DF2": 4.4, "RPBE": 3.56}, "top_over_the_free_atom_eV": {"r²SCAN+rVV10": -0.2, "HSE06+rVV10": 0.65, "rev-vdW-DF2": -0.34, "RPBE": 0.74}, "deepest_minimum_over_the_solid_metal_eV": {"r²SCAN+rVV10": 0.66}, "top_over_the_solid_metal_eV": {"r²SCAN+rVV10": 4.65}, "deepest_minimum_over_an_adatom_on_the_perfect_sheet_eV": {"r²SCAN+rVV10": -0.92, "HSE06+rVV10": -1.26, "rev-vdW-DF2": -0.97, "RPBE": -0.91}, "top_over_an_adatom_on_the_perfect_sheet_eV": {"r²SCAN+rVV10": 3.08, "HSE06+rVV10": 2.96, "rev-vdW-DF2": 3.08, "RPBE": 3.39}}, "agreement": {"barrier_from_above": "The 4 functionals span 0.31 eV (8% of r²SCAN+rVV10's value), and agree on the sign.", "binding_energy": "The 4 functionals span 0.84 eV (20% of r²SCAN+rVV10's value), and agree on the sign.", "top_over_the_free_atom": "The 4 functionals span 1.08 eV (540% of r²SCAN+rVV10's value), and differ in sign."}, "rates": {"about": "log₁₀ of the passages a second of an atom at the upper landing, by Arrhenius's law with an assumed, and not calculated, attempt frequency of 10¹³ per second. It leaves out getting away on the far side, and the atom's leaving by easier ways.", "at_100_C": {"r²SCAN+rVV10": -40.9, "HSE06+rVV10": -43.9, "rev-vdW-DF2": -41.7, "RPBE": -45.1, "spread_in_decades": 4.2}, "at_400_C": {"r²SCAN+rVV10": -16.9, "HSE06+rVV10": -18.5, "rev-vdW-DF2": -17.3, "RPBE": -19.2, "spread_in_decades": 2.3}}, "landing_from_above": {"height_A": 1.68, "nearest_neighbours_A": {"Mo": [2.48, 2.48, 2.48]}, "guest_hirshfeld_moment_muB": 0.0, "guest_bader_charge_e": 0.01, "largest_move_of_a_sheet_atom_A": 0.05, "cell_moment_muB": {"r²SCAN+rVV10": 0.0, "HSE06+rVV10": 0.0, "rev-vdW-DF2": 0.0, "RPBE": 0.0}, "highest_filled_and_lowest_empty_level_from_the_upper_vacuum_eV": {"r²SCAN+rVV10": [-5.96, -4.6], "HSE06+rVV10": [-6.28, -4.47]}}, "landing_from_below": {"height_A": -2.5, "nearest_neighbours_A": {"S": [2.09, 2.09, 2.13], "Mo": [2.5]}, "guest_hirshfeld_moment_muB": 0.0, "guest_bader_charge_e": 0.42, "largest_move_of_a_sheet_atom_A": 0.11, "cell_moment_muB": {"r²SCAN+rVV10": 0.0, "HSE06+rVV10": 0.0, "rev-vdW-DF2": 0.0, "RPBE": 0.0}, "highest_filled_and_lowest_empty_level_from_the_upper_vacuum_eV": {"r²SCAN+rVV10": [-5.94, -4.81], "HSE06+rVV10": [-6.27, -4.64]}}, "top_of_the_path": {"height_A": -0.07, "nearest_neighbours_A": {"Mo": [2.19, 2.19, 2.22], "S": [2.27, 2.4, 2.4, 2.41, 2.41]}, "guest_hirshfeld_moment_muB": 0.0, "guest_bader_charge_e": 0.14, "largest_move_of_a_sheet_atom_A": 0.43, "cell_moment_muB": {"r²SCAN+rVV10": 0.0, "HSE06+rVV10": 2.0, "rev-vdW-DF2": 0.0, "RPBE": 0.0}, "highest_filled_and_lowest_empty_level_from_the_upper_vacuum_eV": {"r²SCAN+rVV10": [-5.5, -5.07], "HSE06+rVV10": [-5.93, -5.08]}, "energy_of_bending_the_sheet_alone_eV": 3.09}, "path": {"about": "From above to below, in r²SCAN+rVV10, without the finer mesh. Energies count from the landing from above, and the images' include the smearing's entropy.", "steps": [{"minimum_eV": 0.0, "height_A": 1.68, "nearest_neighbours_A": {"Mo": [2.48, 2.48, 2.48]}}, {"hop": "climbed", "top_eV": 3.99, "images_height_A": [1.68, 1.67, 1.23, 0.69, -0.07, -0.69, -1.13, -1.78, -2.14], "images_eV": [0.0, 0.27, 1.06, 2.3, 4.0, 2.95, 2.47, 1.51, 1.2], "images_cell_moment_muB": [0, 0, 0, 0, 0, 0, 0, 0, 0]}, {"minimum_eV": 1.2, "height_A": -2.14, "nearest_neighbours_A": {"S": [2.04, 2.05, 2.08], "Mo": [2.77, 2.81, 2.81]}}, {"hop": "not climbed, as it looked far lower than the highest"}, {"minimum_eV": 0.92, "height_A": -2.5, "nearest_neighbours_A": {"S": [2.09, 2.09, 2.13], "Mo": [2.5]}}], "crosses_this_far_from_the_axis_A": 1.7, "higher_paths_tops_eV": [4.45, 4.62]}, "structures": {"about": "Cartesian positions in Å, from r²SCAN+rVV10, of the guest and of 24 of the sheet's atoms about its way.", "cell": [[14.276, 8.242, 0.0], [-14.276, 8.242, 0.0], [0.0, 0.0, 17.0]], "empty": ["Mo 3.14 -1.81 -0.03", "Mo 1.53 0.89 -0.08", "S 3.08 0.00 1.52", "S 3.16 0.02 -1.60", "Mo -1.53 0.89 -0.08", "S 0.00 0.00 -1.65", "S -1.54 2.67 1.52", "S -1.60 2.73 -1.60", "Mo 0.00 3.63 -0.03", "S 1.54 2.66 1.52", "S 1.60 2.73 -1.60", "Mo -1.58 -4.56 0.00", "Mo -3.14 -1.81 -0.03", "S -1.54 -2.66 1.52", "S -1.56 -2.75 -1.60", "Mo 1.58 -4.56 0.00", "Mo 0.00 -1.77 -0.08", "S 1.54 -2.66 1.52", "S 1.56 -2.75 -1.60", "S -4.72 -2.73 1.55", "S -4.76 -2.75 -1.55", "Mo -4.74 0.92 0.00", "S -3.08 0.00 1.52", "S -3.16 0.02 -1.60"], "landing_from_above": ["Ni 0.00 0.00 1.60", "Mo 3.15 -1.82 -0.03", "Mo 1.58 0.91 -0.09", "S 3.09 0.00 1.52", "S 3.19 0.00 -1.60", "Mo -1.58 0.91 -0.09", "S 0.00 0.00 -1.63", "S -1.54 2.68 1.52", "S -1.60 2.76 -1.60", "Mo 0.00 3.64 -0.03", "S 1.54 2.68 1.52", "S 1.60 2.76 -1.60", "Mo -1.58 -4.57 0.00", "Mo -3.15 -1.82 -0.03", "S -1.55 -2.68 1.52", "S -1.59 -2.76 -1.60", "Mo 1.58 -4.57 0.00", "Mo 0.00 -1.82 -0.09", "S 1.55 -2.68 1.52", "S 1.59 -2.76 -1.60", "S -4.73 -2.73 1.55", "S -4.77 -2.75 -1.55", "Mo -4.75 0.91 0.00", "S -3.09 0.00 1.52", "S -3.19 0.00 -1.60"], "landing_from_below": ["Ni 0.00 -1.89 -2.59", "Mo 3.16 -1.80 -0.04", "Mo 1.54 0.89 -0.09", "S 3.08 0.00 1.51", "S 3.18 0.03 -1.60", "Mo -1.54 0.89 -0.09", "S 0.00 0.05 -1.70", "S -1.54 2.66 1.52", "S -1.61 2.74 -1.59", "Mo 0.00 3.63 -0.03", "S 1.54 2.66 1.52", "S 1.61 2.74 -1.59", "Mo -1.57 -4.57 -0.01", "Mo -3.16 -1.80 -0.04", "S -1.54 -2.66 1.49", "S -1.64 -2.79 -1.66", "Mo 1.57 -4.57 -0.01", "Mo 0.00 -1.76 -0.09", "S 1.54 -2.66 1.49", "S 1.64 -2.79 -1.66", "S -4.72 -2.73 1.55", "S -4.78 -2.75 -1.55", "Mo -4.74 0.92 0.01", "S -3.08 0.00 1.51", "S -3.18 0.03 -1.60"], "top_of_the_path": ["Ni -1.51 -0.87 -0.12", "Mo 3.22 -1.86 -0.04", "Mo 1.59 0.92 -0.07", "S 3.08 -0.03 1.53", "S 3.19 0.01 -1.58", "Mo -1.59 1.31 -0.10", "S 0.02 0.01 -1.55", "S -1.56 2.89 1.58", "S -1.60 2.97 -1.70", "Mo 0.00 3.72 -0.04", "S 1.52 2.68 1.53", "S 1.60 2.76 -1.58", "Mo -1.58 -4.61 -0.01", "Mo -3.44 -1.98 -0.01", "S -1.53 -2.70 1.44", "S -1.61 -2.80 -1.58", "Mo 1.66 -4.62 -0.02", "Mo 0.34 -2.04 -0.10", "S 1.72 -2.80 1.58", "S 1.77 -2.87 -1.70", "S -4.88 -2.82 1.64", "S -4.92 -2.84 -1.60", "Mo -4.78 0.94 -0.01", "S -3.10 0.03 1.44", "S -3.23 0.01 -1.58"]}, "run_times": ["relaxation with r²SCAN+rVV10 in our DFT code (3 atoms): 6 s on 8 vCPUs (AMD EPYC).", "starting structures, relaxed by the learned potential PET-MAD-S 1.6 (80 atoms): 50 s on 4 vCPUs (AMD EPYC).", "r²SCAN+rVV10 relaxations in our DFT code, with searches for lower electronic states, 22 runs (80 to 81 atoms): 90 to 454 s each on 16 vCPUs (AMD EPYC).", "a search for resting places and paths, by the learned potential PET-MAD-S 1.6 (81 atoms): 1,050 s on 8 vCPUs (AMD EPYC).", "r²SCAN+rVV10 climbing elastic band in our DFT code, with a search for lower electronic states at its top, 3 runs (81 atoms): 629 to 1,139 s each on 16 vCPUs (AMD EPYC).", "single points in our DFT code, with searches for lower electronic states, by r²SCAN+rVV10, rev-vdW-DF2, RPBE, 5 runs (1 to 81 atoms): 107 to 1,015 s each on 16 vCPUs (AMD EPYC).", "HSE06+rVV10 single point in our DFT code, started from r²SCAN+rVV10's, with searches for lower electronic states, 5 runs (1 to 81 atoms): 30 to 79 s each on one H200.", "single points in our DFT code, with searches for lower electronic states, by r²SCAN+rVV10 (80 atoms): 208 s on 16 vCPUs (AMD EPYC).", "r²SCAN+rVV10 relaxation of the solid metal in our DFT code (1 atoms): 8 s on 8 vCPUs (AMD EPYC)."]}